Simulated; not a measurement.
{"formula": "C12H10CdN2O4", "space_group": "I4_122", "property": "band gap", "method": {"name": "HSE06, without phonons or spin–orbit coupling, but for the values that name the coupling", "program": "dft"}, "notes": ["HSE06's band edges were sought on its k-mesh, at points where the ground state's bands lie at or near their edges, and where its own levels pointed to a narrower gap. So a place that symmetry doesn't fix is usually taken from those bands, and is only rough.", "Coordinates of k are in the reciprocal axes of the conventional cell."], "structure": {"cell": {"a": 8.242, "c": 17.449}, "sites": [["N", "8d", 0.199, 0.199, 0], ["H", "8f", 0.0429, 0.25, 0.125], ["H", "16g", 0.0438, 0.133, 0.2964], ["H", "16g", 0.0927, 0.7521, 0.7049], ["Cd", "4a", 0, 0, 0], ["C", "8d", 0.437, 0.437, 0], ["C", "8f", 0.9086, 0.25, 0.125], ["C", "16g", 0.0277, 0.2203, 0.5246], ["C", "16g", 0.1511, 0.166, 0.725], ["O", "16g", 0.1415, 0.6612, 0.3367]], "relaxed_in": "r²SCAN+rVV10", "starting_structure": "a measured one from the Crystallography Open Database"}, "values": {"band_gap_eV": 4.02, "gap_type": "indirect", "valence_top_at": "zone-boundary point k = (0, 0, 1)", "conduction_bottom_at": "Γ", "least_direct_gap_eV": 4.1, "least_direct_gap_at": "near k = (0, 0, 0.67)", "band_gap_with_spin_orbit_eV": 4.01}, "ground_state": {"method": "r²SCAN+rVV10", "program": "dft", "energy_above_hull_meV_per_atom": 193, "band_gap_eV": 2.83, "magnetic_order": "none"}, "notes_on_the_results": {"notes": ["The gap with spin–orbit coupling is HSE06's, less the 0.01 eV that the coupling takes from the gap in r²SCAN on this structure."], "on_the_method": {"known_error": "In our tests on crystals other than halides to which it gave 4 to 6 eV, HSE06 missed 14 measured band gaps by 0.4 eV on average, nearly always too narrow, and 28 edges of absorption by as much, either way."}}, "run_times": {"this_property": ["HSE06 single point with band energies (58 atoms, 16 k-points, bands at 3 k-points): 57 s on 16 vCPUs (AMD EPYC).", "r²SCAN single point (58 atoms, 16 k-points): 20 s on 4 vCPUs (AMD EPYC).", "r²SCAN single point (58 atoms, 75 k-points): 15 s on 16 vCPUs (AMD EPYC).", "r²SCAN single point with band energies, 3 runs (58 atoms, 16 k-points): from 11 s (bands at 6 k-points) to 30 s (bands at 37 k-points) on 16 vCPUs (AMD EPYC), summing to 58 s.", "r²SCAN+SOC single point with band energies (58 atoms, 16 k-points, with a search for the band edges over many further k-points): 2.4 min on 16 vCPUs (AMD EPYC).", "Together these used 74 vCPU-minutes.", "Of these, the runs added for a study of the band edges with spin–orbit coupling (methods run: r²SCAN, r²SCAN+SOC) used 59 vCPU-minutes.", "A calculation may also rest on runs that weren't added for it."]}}